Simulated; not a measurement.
{"formula": "Zr5Al", "space_group": "Cm", "property": "electric field gradients and quadrupole couplings", "method": {"name": "r²SCAN", "program": "dft", "known_error": "In our tests on 74 crystals, 83 quadrupole couplings of various elements lay typically 10% from the measured ones, and within 25% four times in five, though small ones can be far off."}, "notes": ["The gradients are for atoms at rest. Vzz is the tensor's principal value of largest size. A coupling is the size of eQVzz/h, for the isotope's tabulated quadrupole moment Q (Stone, IAEA, INDC(NDS)-0833, 2021). A site's number counts its element's sites in the structure's order."], "caution": "The crystal's structure or ground state is in some doubt; see the notes after the results.", "values": {"sites": {"Zr1": {"Vzz_1e21_V_per_m2": 4.47, "asymmetry": 0.68, "isotope": "91Zr", "quadrupole_coupling_size_MHz": 19.0, "highest_NQR_line_MHz": 5.31}, "Zr2": {"Vzz_1e21_V_per_m2": -6.04, "asymmetry": 0.43, "isotope": "91Zr", "quadrupole_coupling_size_MHz": 25.7, "highest_NQR_line_MHz": 7.45}, "Zr3": {"Vzz_1e21_V_per_m2": 3.22, "asymmetry": 0.4, "isotope": "91Zr", "quadrupole_coupling_size_MHz": 13.7, "highest_NQR_line_MHz": 3.99}, "Zr4": {"Vzz_1e21_V_per_m2": 2.35, "asymmetry": 0.18, "isotope": "91Zr", "quadrupole_coupling_size_MHz": 9.99, "highest_NQR_line_MHz": 2.98}, "Zr5": {"Vzz_1e21_V_per_m2": 3.3, "asymmetry": 0.21, "isotope": "91Zr", "quadrupole_coupling_size_MHz": 14.0, "highest_NQR_line_MHz": 4.18}, "Al": {"Vzz_1e21_V_per_m2": 2.17, "asymmetry": 0.14, "Vzz_axis": "along b (towards a neighbouring Al)", "isotope": "27Al", "quadrupole_coupling_size_MHz": 7.69, "highest_NQR_line_MHz": 2.3}}}, "structure": {"cell": {"a": 11.483, "b": 3.185, "c": 7.523, "beta": 105.07}, "sites": [["Zr", "2a", 0, 0, 0], ["Zr", "2a", 0.0379, 0, 0.6227], ["Zr", "2a", 0.3138, 0, 0.6792], ["Zr", "2a", 0.3692, 0, 0.2644], ["Zr", "2a", 0.6491, 0, 0.3357], ["Al", "2a", 0.7163, 0, 0.9541]], "relaxed_in": "r²SCAN", "starting_structure": "a calculated one from the Alexandria database"}, "ground_state": {"method": "r²SCAN", "program": "dft", "energy_above_hull_meV_per_atom": 86, "magnetic_order": "none"}, "notes_on_the_results": {"notes": ["By Löwdin's projections, Al's p orbital along the axis of Vzz holds 0.71 electrons, and the two across it 0.89 each on average. These counts move charge from anions to cations, so they compare only between sites with like neighbours, and to about 0.03 electron. In our tests an imbalance of under 0.2 electron followed the gradient poorly.", "At Zr1, Zr2, Zr3, Zr4 and Zr5, a coarser mesh of k-points may change the gradient by up to a quarter, or by 0.04 × 10²¹ V/m² where it is small.", "The remaining notes are on the crystal's structure and ground state.", "Another structure of this formula, one from Alexandria in space group Cmmm, lies 50 meV per atom below the crystal."]}, "run_times": {"this_property": ["r²SCAN single point with electric field gradients, 2 runs (6 atoms): 26 s (1,620 k-points) and 56 s (3,240 k-points) on 16 vCPUs (Intel Xeon).", "r²SCAN single point (6 atoms, 768 k-points): 65 s on 4 vCPUs (Intel Xeon).", "Together these used 26 vCPU-minutes."]}}